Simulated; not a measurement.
{"formula": "La2Rh2Au", "space_group": "Cmmm", "property": "phonon-limited electrical resistivity", "method": {"name": "Harmonic phonons and their coupling to the electrons by linear response in r²SCAN, without spin–orbit coupling, and then the Boltzmann equation, whose result our own script scales to the converged plasma energy", "program": "dft", "known_error": "In our tests it gave 0.35 to 1.6 times the measured resistivities of 37 compounds, and typically 0.85 times."}, "notes": ["The mesh of phonons stands for a supercell 12 Å wide. The electrons' smearing of 0.4 eV, with which the phonons were calculated, can hide a weak charge-density wave. For the sums over the Fermi surface, the phonons and their coupling were interpolated onto a much denser mesh.", "The resistivity that is given without an axis is the inverse of the conductivity's mean over directions, the mean free path is a mean too, and the plasma energy a root mean square.", "Spin–orbit coupling is left out, which may matter with Au.", "In our tests on 20 superconductors, λ in r²SCAN was typically 1.5 times the value inferred from experiment."], "caution": "Some of these results are doubtful; see the notes after them.", "structure": {"cell": {"a": 3.987, "b": 14.949, "c": 3.896}, "sites": [["La", "4i", 0, 0.137, 0], ["Rh", "4j", 0, 0.3177, 0.5], ["Au", "2c", 0.5, 0, 0.5]], "relaxed_in": "r²SCAN", "starting_structure": "a calculated one from the Alexandria database"}, "values": {"resistivity_300K_microohm_cm": 50, "resistivity_by_axis_300K_microohm_cm": {"a": 41, "b": 60, "c": 52}, "resistivity_rise_300K_percent_per_K": 0.34, "resistivity_77K_microohm_cm": 11, "resistivity_of_8nm_wire_along_best_of_three_axes_300K_microohm_cm": 53, "current_weighted_mean_free_path_300K_nm": 4.4, "drude_lifetime_300K_fs": 6.7, "electronic_thermal_conductivity_by_wiedemann_franz_300K_W_per_m_K": 15, "plasma_energy_eV": 3.8, "plasma_energy_by_axis_eV": {"a": 4.0, "b": 4.0, "c": 3.5}, "root_mean_square_fermi_speed_1e6_m_per_s": 0.51, "states_of_both_spins_at_fermi_level_per_eV_per_atom": 0.51, "electron_phonon_coupling_lambda": 0.66, "transport_electron_phonon_coupling": 0.64, "phonon_energy_below_which_half_of_the_transport_coupling_lies_meV": 6.1, "phonon_energy_below_which_half_of_the_resistivity_at_77K_lies_meV": 5.8}, "ground_state": {"method": "r²SCAN", "program": "dft", "energy_above_hull_meV_per_atom": 8, "magnetic_order": "none"}, "notes_on_the_results": {"notes": ["The density of states is averaged over much less than 0.1 eV, and a mean over that range differs from it.", "In μΩ cm, the resistivity is 1207 times the transport coupling, λ_tr, over the square of the plasma energy in eV, times 0.99 for how fully 300 K excites the phonons, and times 0.95 for the rest: the current favours the states that scatter least, and the bands change within kT of the Fermi level. The rise with temperature and the value at 77 K are by Ziman's formula, which at 77 K lay 10 to 80% above the full Boltzmann equation in our tests.", "The wire is a square one along a, the best of three directions at right angles, whose walls scatter every electron diffusely. Wires in other directions may differ: in our two tests on cubic metals, they gave up to 7% more in NiAl, and about twice as much in ReO₃.", "The mean free path isn't scaled to the converged plasma energy, and its convergence with the mesh for the Fermi surface wasn't checked. With an eighth of the points on the mesh for the Fermi surface, the resistivity comes out within 1%, and the wire's differs by under 1%. The full mesh's density of states is within 3% of the converged one. The phonons' own mesh wasn't refined. The phonons were calculated directly at none of the wavevectors that would double the primitive cell, so an instability there could be missed."]}, "run_times": {"this_property": ["r²SCAN single point, 2 runs (5 atoms): 11 s (72 k-points) and 37 s (800 k-points) on 4 vCPUs (Intel Xeon).", "r²SCAN relaxation (5 atoms, 336 k-points, 5 steps): 34 s on 4 vCPUs (Intel Xeon).", "r²SCAN DFPT electron–phonon coupling with its ground state, Boltzmann resistivity and Eliashberg equations (5 atoms, 405 k-points, 15-point q-mesh, 7,680-point fine k- and q-mesh): 10 min on 60 vCPUs (Intel Xeon).", "Together these used 10 vCPU-hours."]}}